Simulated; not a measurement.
{"formula": "Ba3Pt4In2Ga2", "space_group": "P-3m1", "property": "orbital make-up of the electronic states", "method": {"name": "r²SCAN, with Löwdin's projections of the states", "program": "our DFT code", "known_error": "In our tests on 61 crystals, our DFT code and VASP agreed within 0.05 eV on a centre and 1 point on a share nine times in ten, but another choice of orbitals often changes a share by 10 to 60% of itself, and typically moves a centre by 0.1 eV, or by 0.3 for an early metal's d and 0.7 for a metal's p."}, "notes": ["Our DFT code projects the states on free atoms' orbitals, made orthogonal by Löwdin's method, and our own script averages over energy, so counts and shares are approximate.", "A shell's centre is the mean energy of the middle 80% of its filled states, over all its element's atoms, and its marks are the means around their 10% and 90% points. Its count includes its share of the bonds, so a formally empty shell has one too.", "Energies are from the Fermi level, and states are counted down to −12 eV, or −17 for Ba 5p, In 5s, In 5p, Ga 4s and Ga 4p. A shell may have gaps between its marks, so its centre is a mean and needn't be a level. Weight in a distant band can pull a mark far out, and the centre too.", "Densities of states are of both spins, and are converged to about 5%, except beside narrow peaks and in dips. Those at the Fermi level are averaged over about 0.1 eV, so beside a steep edge they take in its tail.", "The rest of the states lies in shells that aren't named, such as most elements' outer s, or in no orbital, as between the atoms. Most metals' empty p shells aren't projected on, so their neighbours' counts and shares take in part of that weight.", "The empty d shell of Ba is projected on for the shares, and not for the counts.", "The d shell of Ba is wide enough to take in part of the neighbours' states, so its weight at the Fermi level can be too high.", "These states are calculated without spin–orbit coupling, which would split Ba 5p, In 5p and Pt 5d."], "structure": {"cell": {"a": 4.464, "c": 17.099}, "sites": [["Ba", "1a", 0, 0, 0], ["Ba", "2c", 0, 0, 0.2775], ["Pt", "2d", "1/3", "2/3", 0.1364], ["Pt", "2d", "1/3", "2/3", 0.6007], ["In", "2d", "1/3", "2/3", 0.4396], ["Ga", "2d", "1/3", "2/3", 0.8616]], "relaxed_in": "r²SCAN", "starting_structure": "a calculated one from the Alexandria database"}, "values": {"filled_shells": {"Ba 5p": {"electrons_per_atom": 5.9, "centre_eV": -13.59, "lower_mark_eV": -13.8, "upper_mark_eV": -13.1}, "Pt 5d": {"electrons_per_atom": 9.2, "centre_eV": -3.04, "lower_mark_eV": -4.0, "upper_mark_eV": -2.3}, "In 5s": {"electrons_per_atom": 1.4, "centre_eV": -5.41, "lower_mark_eV": -8.0, "upper_mark_eV": -1.1}, "In 5p": {"electrons_per_atom": 1.9, "centre_eV": -3.39, "lower_mark_eV": -7.0, "upper_mark_eV": -0.5}, "Ga 4s": {"electrons_per_atom": 1.6, "centre_eV": -6.26, "lower_mark_eV": -7.5, "upper_mark_eV": -1.6}, "Ga 4p": {"electrons_per_atom": 2.3, "centre_eV": -2.52, "lower_mark_eV": -6.2, "upper_mark_eV": -0.2}}, "states_at_the_fermi_level_per_eV_per_atom": 0.53, "mean_states_per_eV_per_atom_in_ranges_from_the_fermi_level": {"−1.5 to 0 eV": 0.4, "−0.3 to 0 eV": 0.56, "0 to 0.3 eV": 0.52, "0 to 1.5 eV": 0.65}, "shares_at_the_fermi_level_percent": {"Ga 4p": 31, "Ba 5d": 24, "In 5p": 15, "Pt 5d": 14, "Ga 4s": 2, "In 5s": 2, "the rest": 12}, "states_at_the_fermi_level_per_eV_per_atom_of_its_element": {"Ba 5d": 0.47, "Pt 5d": 0.21, "In 5s": 0.059, "In 5p": 0.43, "Ga 4s": 0.064, "Ga 4p": 0.9}}, "ground_state": {"method": "r²SCAN", "program": "our DFT code", "energy_above_hull_meV_per_atom": 116, "magnetic_order": "none"}, "notes_on_the_results": {"notes": ["Within 1.5 eV of the Fermi level the density of states, per eV and atom and averaged over about 0.1 eV, is highest (0.85) at +0.60 eV. Within 1.5 eV of the Fermi level it is lowest (0.29) at −0.90 eV."]}, "run_times": {"this_property": ["Our DFT code, r²SCAN single point with density of states, 2 runs (11 atoms, 243 k-points, 1,156-point k-mesh for the density of states): 26 to 29 s each on 16 vCPUs.", "Of these, the runs added for the analysis of the shells (methods run: r²SCAN) used 7.7 vCPU-minutes.", "Of these, the runs added for the analysis of the Fermi level (methods run: r²SCAN) used 6.9 vCPU-minutes.", "A calculation may also rest on runs that weren't added for it."]}}